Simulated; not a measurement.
{"formula": "Cr7Mn", "space_group": "R-3m", "property": "plasma frequency and Fermi velocity", "method": {"name": "r²SCAN", "program": "The DFT code and BoltzTraP2 26.3.1", "known_error": "In our tests on 28 metals, its plasma frequencies missed the measured ones by 13% in the median and were mostly too high, most of all in the magnets Fe and FeSn, at 1.7 and 2.6 times the measured."}, "notes": ["BoltzTraP2 interpolated the bands from 125 irreducible k-points. The sums over the Fermi surface are at 300 K, without spin–orbit coupling. The plasma frequency is Drude's, unscreened. All electrons are taken to have one mean free path λ, which isn't calculated. Correlations that make electrons heavier are left out.", "These are the figures of the magnetic order that is given, and can change much with that order.", "The remaining notes are on the crystal's structure and ground state.", "r²SCAN puts the magnetic metals Cr, Fe and Co too low in energy beside many of their compounds, so one that has been made can seem unstable, most of all where that element is among its competing phases.", "r²SCAN can give a metal moments that are too large, or that the real one lacks, and can choose the wrong order.", "r²SCAN's large moments on Cr made several metals' volumes over 5% too large in our tests."], "structure": {"cell": {"a": 8.421, "c": 10.315}, "sites": [["Cr", "6c", 0, 0, 0.1243], ["Cr", "18h", 0.167, 0.833, 0.4585], ["Cr", "18h", 0.1662, 0.8338, 0.9581], ["Mn", "6c", 0, 0, 0.3739]], "relaxed_in": "r²SCAN", "starting_structure": "a calculated one from the Alexandria database"}, "values": {"plasma_frequency_eV": 2.53, "rms_fermi_velocity_1e5_m_per_s": 3.3, "resistivity_times_mean_free_path_1e-16_ohm_m2": 26.8, "lowest_plasma_frequency_eV": 2.51, "highest_plasma_frequency_eV": 2.54, "resistivity_times_mean_free_path_along_best_axis_1e-16_ohm_m2": 26.7, "resistivity_times_mean_free_path_along_worst_axis_1e-16_ohm_m2": 27.0}, "ground_state": {"method": "r²SCAN", "program": "dft", "energy_above_hull_meV_per_atom": 18, "magnetic_order": "antiferromagnetic"}, "notes_on_the_results": {"notes": ["The plasma frequency is 2.54 eV in the ab plane and 2.51 along c, with a root mean square of 2.53. On their own k-mesh, these sums have 0.30 states per eV and atom at the Fermi level.", "The resistivity times λ is 26.7 × 10⁻¹⁶ Ω m² in the ab plane and 27.0 along c, with a harmonic mean of 26.8."]}, "run_times": {"this_property": ["r²SCAN single point with band energies, 3 runs (16 atoms, 500 k-points, spin-polarised): from 25 s (bands at 58 k-points) to 2.4 min (bands at 320 k-points) on 16 vCPUs, summing to 3.7 min.", "BoltzTraP2, band interpolation and Boltzmann transport, 2 runs (16 atoms, 24 bands): 5 s (125 irreducible k-points) and 6 s (58 irreducible k-points) on 4 vCPUs (AMD EPYC).", "Together these used 59 vCPU-minutes."]}}